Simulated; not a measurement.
{"formula": "Cs2S2", "space_group": "P4_12_12", "property": "relaxed structure and formation energy", "method": {"name": "r²SCAN+rVV10", "program": "dft"}, "notes": ["A learned potential took the relaxation's first steps, and DFT finished it. No distortion of lower symmetry was looked for, except any that an order of spins or orbitals brings, so the crystal may be unstable against one.", "The hull is built from a list of measured and predicted phases of these elements, in the same method. Most of those were relaxed by a learned potential and then loosely by DFT, which in a few left the potential's cell as it was.", "The formation energy is relative to bcc Cs and orthorhombic S₈.", "The gap in r²SCAN+rVV10 is typically 20 to 30% too narrow, by our tests."], "structure": {"cell": {"a": 6.277, "c": 16.691}, "sites": [["Cs", "8b", 0.0113, 0.3102, 0.1245], ["S", "8b", 0.0071, 0.1891, 0.7144]], "relaxed_in": "r²SCAN+rVV10", "before_relaxation": {"source": "a calculated one from the Alexandria database", "space_group": "P4_12_12", "cell": {"a": 6.403, "c": 17.001}, "sites": [["Cs", "8b", 0.0188, 0.3198, 0.1249], ["S", "8b", 0.0117, 0.1786, 0.7137]]}}, "values": {"formation_energy_eV_per_atom": -1.149, "energy_above_hull_meV_per_atom": 12, "cohesive_energy_eV_per_atom": 3.08, "band_gap_eV": 2.37, "gap_is_direct": false, "least_direct_gap_eV": 2.42, "density_g_per_cm3": 3.33, "volume_Å3_per_atom": 41.1, "magnetic_order": "none", "dimensions_of_bonding": 3, "is_polar": false, "nearest_neighbours_Å": {"S–S": 2.11, "Cs–S": 3.45}, "neighbours": {"Cs": "6 S at 3.45 to 3.50 Å", "S": "1 S at 2.11 Å and 6 Cs at 3.45 to 3.50 Å"}, "lowest_mixture_of_other_formulas": [{"formula": "Cs2S3", "space_group": "Cmc2_1", "share_of_atoms": 0.625, "formation_energy_eV_per_atom": -1.021, "structure_is_from": "the Materials Project"}, {"formula": "Cs2S", "space_group": "Pnma", "share_of_atoms": 0.375, "formation_energy_eV_per_atom": -1.279, "structure_is_from": "the Materials Project"}], "energy_above_that_mixture_meV_per_atom": -31}, "measured": ["Measured on Cs2S2 (Immm): density 3.83 g/cm³.", "Measured on CsS (Immm): volume 43.97 Å³/atom (diffraction)."], "notes_on_the_results": {"notes": ["The crystal lies 12 meV per atom above another structure of this formula, one built by analogy with a form of CsTe, in space group Pbam. That structure has a formation energy of −1.160 eV per atom and 33.8 Å³ per atom, and is listed with 8 atoms in its primitive cell. On its own mesh of k-points, that structure's gap is 2.1 eV in r²SCAN+rVV10.", "Another structure of this formula, a measured one (COD 1529661) in space group Immm, lies 1 meV per atom above the crystal, which counts as a tie, and has nearly the same volume.", "No moments survive from a start with parallel spins.", "The band gap is indirect, from Γ to a point near k = (0.17, 0.17, 0). At their nearest, the two edges' k-points lie 0.24 Å⁻¹ apart. The least direct gap lies at a point near k = (0.14, 0, 0). Here k is in the reciprocal axes of the conventional cell."], "on_the_method": {"known_error": "On compounds with a large volume per atom in our tests, it missed measured formation enthalpies by 0.06 eV per atom and volumes by 1.7% on average. Its competing phases and elements may have used any of our builds. Put on one zero, their energies agreed within 0.13 meV per atom in nine of ten, but about one magnetic run in fifty ended in another state."}}, "run_times": {"relaxation_and_ground_state": ["The learned potential PET-MAD, first guess at the structure, which DFT may not use (16 atoms): 7 s on 4 vCPUs (AMD EPYC).", "r²SCAN+rVV10 single point (16 atoms, 16 k-points, spin-polarised): 22 s on 4 vCPUs (Intel Xeon).", "r²SCAN+rVV10 relaxation, 2 runs (16 atoms): 7 s (72 k-points, 2 steps) and 15 s (16 k-points, 7 steps) on 16 vCPUs.", "r²SCAN+rVV10 single point with band energies (16 atoms, 16 k-points, bands at 31 k-points): 17 s on 16 vCPUs (Intel Xeon).", "r²SCAN+rVV10 single point with band energies (16 atoms, 16 k-points, bands at 11 k-points): 33 s on 4 vCPUs (Intel Xeon).", "Together these used 15 vCPU-minutes."]}}